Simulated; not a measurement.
{"formula": "AmZn3P3", "space_group": "Cmcm", "property": "magnetic ground state among collinear orders", "method": {"name": "r²SCAN", "program": "dft", "known_error": "On compounds of Ce, Yb and the actinides in our tests, it told rightly whether a magnet has a net moment or is an antiferromagnet in 29 of 41, and gave moments to 30 of 43 that have no magnetic order."}, "notes": ["The moments are spins alone, and a site's is that within a sphere whose radius is about 0.4 of its atom's shortest bond.", "A label such as P2 counts that element's sites, in the structure's order.", "The values with spin–orbit coupling rest on a further run, with no atom moved and the spins started along c. All the others leave it out.", "The crystal's relaxation began in space group Ama2 with 14 atoms in the primitive cell, and ended within 0.03 Å of the higher symmetry of space group Cmcm.", "Nearly all the compounds of Am from which the hull is built are copies of like elements' compounds, so a missing competing phase is likelier than usual.", "A partly filled 5f shell has several states in r²SCAN, and a calculation can end in one that is up to 0.1 eV per atom above the lowest, with another gap and another ranking of the magnetic orders. In our tests, r²SCAN's volumes for metals with moments on americium ran from 4 to 15% too large. In our tests against measurement, r²SCAN bound trivalent americium too weakly, by about 0.8 eV for each Am atom, and tetravalent by 0.4. So it can make americium divalent where it really isn't.", "The moments on americium are the spins alone, without the orbital moment. In trivalent americium, the usual kind, the orbital moment cancels the spin, so americium may really have no moment.", "DFT can miss strong correlation in the 5f bands of americium, so the real states at the Fermi level may be quite different.", "r²SCAN can give a metal moments that are too large, or that the real one lacks, and can choose the wrong order."], "caution": "Some of these results are doubtful; see the notes after them.", "values": {"magnetic_order": "antiferromagnetic", "kind_of_order_is_decided_in_this_method": false, "net_moment_μB_per_formula_unit": 0.0, "site_moments_μB": {"Am": [6.05, -6.05], "P2": [0.1, -0.1]}, "with_spin_orbit": {"sizes_of_spin_moments_μB": {"Am": 5.8}}, "without_it_on_the_same_k_points": {"sizes_of_spin_moments_μB": {"Am": 6.05}}, "list_of_orders": [{"order": "spins opposed in none of the Am–Am pairs at 4.00 Å and half at 9.86 Å", "energy_meV_per_magnetic_atom": -1.8}, {"order": "the ground state's order (spins opposed in none of the Am–Am pairs at 4.00 Å and all at 9.86 Å)", "energy_meV_per_magnetic_atom": -0.2}, {"order": "parallel spins", "energy_meV_per_magnetic_atom": 0}, {"order": "spins opposed in 1/3 of the Am–Am pairs at 4.00 Å and none at 9.86 Å", "energy_meV_per_magnetic_atom": 50}]}, "structure": {"cell": {"a": 4, "b": 6.936, "c": 19.687}, "sites": [["Am", "4a", 0, 0, 0], ["Zn", "4c", 0, 0.3099, 0.25], ["Zn", "8f", 0, 0.3319, 0.6282], ["P", "4c", 0, 0.6422, 0.25], ["P", "8f", 0, 0.3338, 0.0859]], "relaxed_in": "r²SCAN", "starting_structure": "a guess, made by putting other elements into another crystal's structure, with its cell estimated from like compounds, by learned potentials and a fit to DFT's volumes"}, "ground_state": {"method": "r²SCAN", "program": "dft", "energy_above_hull_meV_per_atom": 19}, "notes_on_the_results": {"notes": ["By their coarse meshes of k-points, the list's energies can be several meV off.", "The magnetic order is undecided, since the lowest states are too close to rank with confidence. One of them has a net moment of 6.0 μB per formula unit, and the values are for another. Spins are parallel out to 8.00 Å, and opposed in all of the Am–Am pairs at 9.84 Å and in none at 10.59 Å. The spins form alternating (001) layers, 9.8 Å apart.", "This is the lowest state found from 11 collinear starts. The list's distances and energies, per Am, are from rougher runs with fewer k-points, on the structure relaxed from parallel spins. With the two compared states relaxed and with the full k-points, this state lies 2.8 meV per Am below parallel spins. The order that is lowest in the list ends 1.8 meV per Am above this one. The list leaves out further states, from +83 up."]}}